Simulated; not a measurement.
{"formula": "YMoN3", "space_group": "C2/c", "property": "phonon spectrum", "method": {"name": "harmonic phonons by finite displacements in r²SCAN", "program": "The DFT code for the forces and phonopy 4.13 for the interpolation, with our own scripts for the force constants and sums", "known_error": "In our tests of r²SCAN on insulators without moments, the highest optical frequency at Γ, without any longitudinal shift, was typically 1.3% from the measured one (91 crystals) and the entropy at 298 K 1.2% (62), with nine in ten within about 6 and 4%, but one soft polar mode was 30% too low."}, "notes": ["The force constants are from frozen waves at 6 distinct wavevectors, on a superlattice that is at least 12 Å across.", "The LO–TO splitting is from Born charges and ε∞ found by perturbation theory with r²SCAN.", "The optical frequencies at Γ are without the shift of the longitudinal modes.", "The sums over the modes are given whether or not the crystal survives to each temperature, and leave out anharmonicity and thermal expansion.", "An instability between the calculated wavevectors could be missed, as could a weak one to a uniform strain.", "The Debye temperature is that of a Debye spectrum with the same mean frequency, and can lie far from the usual one, which rests on the sound waves.", "Wavevectors q are in the reciprocal axes of the conventional cell.", "The remaining notes are on the crystal's structure and ground state.", "The gap in r²SCAN is typically 20 to 30% too narrow, by our tests."], "caution": "Some of these results are doubtful; see the notes after them.", "values": {"has_imaginary_modes": false, "highest_frequency_cm-1": 1013, "optical_frequencies_at_gamma_cm-1": [75, 88, 89, 96, 127, 130, 130, 133, 149, 160, 176, 177, 181, 192, 192, 220, 222, 224, 225, 239, 244, 244, 246, 280, 294, 301, 303, 328, 341, 378, 399, 399, 407, 417, 425, 427, 438, 446, 458, 464, 477, 496, 502, 514, 545, 709, 720, 723, 727, 754, 768, 853, 881, 971, 971, 999, 1000], "highest_longitudinal_frequency_at_gamma_cm-1": 1012, "frequencies_at_zone_boundary_cm-1": {"q = (1, 0, 0)": [30, 84, 85, 85, 92, 106, 118, 122, 143, 148, 150, 160, 171, 178, 185, 191, 192, 193, 202, 219, 219, 226, 227, 241, 243, 252, 277, 298, 312, 333, 344, 355, 363, 389, 403, 415, 418, 419, 422, 425, 440, 454, 468, 477, 493, 508, 521, 537, 711, 715, 722, 754, 783, 833, 886, 899, 947, 1000, 1000, 1007], "q = (1/2, 1/2, 0)": [48, 58, 67, 75, 102, 102, 112, 116, 121, 124, 146, 151, 161, 175, 187, 194, 201, 204, 210, 216, 229, 229, 238, 241, 244, 252, 278, 283, 308, 314, 335, 348, 385, 396, 404, 407, 413, 418, 427, 431, 450, 452, 468, 490, 495, 499, 522, 535, 708, 720, 724, 741, 796, 808, 854, 928, 965, 977, 1000, 1011], "q = (0, 0, 1/2)": [59, 59, 77, 77, 101, 101, 108, 108, 147, 147, 158, 158, 168, 168, 174, 174, 205, 205, 215, 215, 222, 222, 238, 238, 264, 264, 279, 279, 298, 298, 331, 331, 387, 387, 395, 395, 410, 410, 430, 430, 462, 462, 478, 478, 492, 492, 532, 532, 720, 720, 754, 754, 830, 830, 867, 867, 986, 986, 990, 990], "q = (1/2, 1/2, 1/2)": [66, 71, 101, 107, 114, 115, 119, 130, 133, 142, 152, 154, 155, 165, 179, 193, 196, 198, 209, 212, 223, 236, 236, 240, 256, 271, 271, 294, 312, 314, 326, 327, 381, 387, 397, 399, 406, 417, 426, 434, 445, 456, 470, 471, 488, 490, 530, 537, 719, 721, 750, 756, 816, 840, 862, 873, 984, 986, 994, 997], "q = (1, 0, 1/2)": [103, 103, 107, 107, 120, 120, 128, 128, 136, 136, 152, 152, 170, 170, 183, 183, 187, 187, 218, 218, 226, 226, 234, 234, 273, 273, 285, 285, 310, 310, 330, 330, 389, 389, 394, 394, 421, 421, 431, 431, 451, 451, 456, 456, 480, 480, 534, 534, 722, 722, 750, 750, 833, 833, 874, 874, 982, 982, 1000, 1000]}, "dispersion_cm-1": {"(ζ, 0, 0)": {"ζ = 0": [0, 0, 0, 75, 89, 91, 96, 127, 130, 130, 135, 149, 160, 176, 177, 185, 192, 197, 220, 222, 224, 230, 239, 244, 246, 265, 294, 301, 303, 311, 328, 341, 379, 399, 399, 407, 417, 425, 427, 438, 446, 458, 464, 485, 496, 502, 514, 545, 711, 720, 723, 754, 768, 853, 881, 889, 971, 976, 999, 1000], "ζ = 1/2*": [40, 52, 68, 93, 95, 100, 104, 114, 116, 145, 149, 152, 152, 172, 175, 192, 195, 203, 212, 217, 226, 226, 238, 246, 248, 253, 281, 308, 308, 311, 338, 343, 371, 397, 409, 413, 413, 419, 433, 436, 439, 446, 472, 482, 495, 503, 519, 542, 710, 719, 720, 755, 777, 844, 882, 890, 958, 992, 999, 1003], "ζ = 1": [30, 84, 85, 85, 92, 106, 118, 122, 143, 148, 150, 160, 171, 178, 185, 191, 192, 193, 202, 219, 219, 226, 227, 241, 243, 252, 277, 298, 312, 333, 344, 355, 363, 389, 403, 415, 418, 419, 422, 425, 440, 454, 468, 477, 493, 508, 521, 537, 711, 715, 722, 754, 783, 833, 886, 899, 947, 1000, 1000, 1007]}, "(0, ζ, 0)": {"ζ = 0": [0, 0, 0, 75, 88, 89, 96, 127, 130, 133, 137, 149, 160, 177, 181, 187, 192, 192, 220, 222, 225, 231, 240, 244, 244, 246, 280, 294, 303, 306, 328, 354, 378, 399, 399, 407, 420, 425, 427, 438, 458, 463, 469, 477, 496, 502, 518, 545, 709, 720, 723, 727, 768, 786, 853, 947, 971, 971, 999, 1012], "ζ = 1/2*": [24, 62, 70, 84, 100, 102, 106, 111, 122, 135, 148, 154, 157, 179, 186, 188, 201, 208, 208, 209, 226, 229, 239, 242, 245, 248, 273, 282, 310, 328, 336, 352, 383, 393, 400, 406, 407, 425, 427, 434, 444, 455, 468, 493, 495, 497, 522, 536, 708, 720, 720, 748, 759, 828, 848, 930, 960, 985, 1000, 1013], "ζ = 1": [30, 84, 85, 85, 92, 106, 118, 122, 143, 148, 150, 160, 171, 178, 185, 191, 192, 193, 202, 219, 219, 226, 227, 241, 243, 252, 277, 298, 312, 333, 344, 355, 363, 389, 403, 415, 418, 419, 422, 425, 440, 454, 468, 477, 493, 508, 521, 537, 711, 715, 722, 754, 783, 833, 886, 899, 947, 1000, 1000, 1007]}, "(0, 0, ζ)": {"ζ = 0": [0, 0, 0, 75, 89, 89, 96, 127, 130, 130, 133, 149, 160, 176, 177, 183, 192, 198, 220, 222, 224, 236, 239, 244, 245, 246, 283, 294, 301, 303, 328, 341, 389, 399, 399, 413, 417, 425, 427, 446, 456, 458, 464, 477, 496, 502, 514, 545, 720, 723, 727, 754, 768, 853, 881, 894, 971, 972, 999, 1000], "ζ = 1/4*": [30, 41, 75, 90, 93, 94, 118, 120, 130, 135, 148, 153, 161, 166, 167, 186, 190, 190, 218, 224, 225, 231, 232, 240, 251, 260, 282, 286, 294, 309, 323, 346, 388, 389, 401, 402, 411, 425, 427, 434, 453, 461, 478, 480, 490, 497, 521, 541, 716, 724, 748, 754, 782, 850, 872, 883, 975, 978, 997, 997], "ζ = 1/2": [59, 59, 77, 77, 101, 101, 108, 108, 147, 147, 158, 158, 168, 168, 174, 174, 205, 205, 215, 215, 222, 222, 238, 238, 264, 264, 279, 279, 298, 298, 331, 331, 387, 387, 395, 395, 410, 410, 430, 430, 462, 462, 478, 478, 492, 492, 532, 532, 720, 720, 754, 754, 830, 830, 867, 867, 986, 986, 990, 990]}}, "density_of_states": {"bin_width_cm-1": 100, "percent_of_modes": [7, 22, 18, 11, 18, 4, 0, 8, 5, 6, 1]}, "mean_frequency_cm-1": 393, "mean_frequency_by_element_cm-1": {"Y": 165, "Mo": 282, "N": 506}, "debye_temperature_of_the_mean_frequency_K": 754, "widest_gap_cm-1": 163, "branch_groups": [{"branches": 32, "range_cm-1": [0, 355], "kinetic_energy_percent": {"Y": 37, "N": 35, "Mo": 28}}, {"branches": 14, "range_cm-1": [363, 508], "kinetic_energy_percent": {"N": 89}}, {"branches": 2, "range_cm-1": [514, 545], "kinetic_energy_percent": {"N": 80, "Mo": 19}}, {"branches": 12, "range_cm-1": [708, 1013], "kinetic_energy_percent": {"N": 90, "Mo": 10}}], "zero_point_energy_meV_per_atom": 73.1, "vibrational_free_energy_meV_per_atom": {"50 K": 73, "100 K": 71, "200 K": 62, "298 K": 46, "600 K": -40, "1000 K": -207}, "vibrational_entropy_J_per_K_mol_atoms": {"50 K": 1.4, "100 K": 5.0, "200 K": 12.8, "298 K": 19.4, "600 K": 33.9, "1000 K": 45.9}, "isochoric_heat_capacity_J_per_K_mol_atoms": {"50 K": 3.0, "100 K": 8.0, "200 K": 14.7, "298 K": 18.3, "600 K": 22.6, "1000 K": 24.0}, "isochoric_specific_heat_at_298_K_J_per_g_K": 0.403, "mean_on_site_force_constant_N_per_m": {"Y": 175, "Mo": 719, "N": 266}, "rms_displacement_along_one_axis_at_298_K_Å": null, "rms_displacement_along_one_axis_at_0_K_Å": null, "rms_displacement_by_axis_at_298_K_Å": null}, "structure": {"cell": {"a": 10.927, "b": 9.396, "c": 6.2, "beta": 110.74}, "sites": [["Y", "4e", 0, 0.0872, 0.25], ["Y", "4e", 0, 0.6981, 0.25], ["Mo", "8f", 0.2097, 0.4078, 0.2358], ["N", "8f", 0.1107, 0.1116, 0.6523], ["N", "8f", 0.1344, 0.2415, 0.1517], ["N", "8f", 0.1417, 0.4952, 0.4529]], "relaxed_in": "r²SCAN", "starting_structure": "a calculated one from the Materials Project"}, "ground_state": {"method": "r²SCAN", "program": "dft", "energy_above_hull_meV_per_atom": 0, "magnetic_order": "none"}, "notes_on_the_results": {"notes": ["No mode is imaginary at the wavevectors that were calculated. Between them the interpolation dips to 6i cm⁻¹ in a few modes, which is probably its own error.", "The zone's boundary is listed only where a wave doubles the cell. The softest mode there has 41% of its kinetic energy on Y, 31% on Mo and 28% on N. N moves furthest.", "The displacements are unsettled and may be far off, and the sums at 50 to 200 K are less sure than the rest, since they rest on the longest waves, which the interpolation makes too soft.", "The dispersion's lines are in the reciprocal axes of the conventional cell, and run from Γ up to the wave that doubles the primitive cell. A point with * is interpolated, which is least sure for the lowest branches, and can make a real mode imaginary. At ζ = 0 the longitudinal modes have their shift for that direction. Here the interpolation may well make the lowest modes too soft."]}, "run_times": {"this_property": ["r²SCAN single point, 139 runs: from 10 s (20 atoms, 96 k-points) to 63 s (40 atoms, 48 k-points) on 16 vCPUs (AMD EPYC), summing to 71 min.", "r²SCAN DFPT permittivity and Born charges with their ground state (20 atoms, 48 k-points, further k-points of its own for the field's response): 20 s on 16 vCPUs (AMD EPYC).", "phonopy, phonon spectrum and thermal properties from given force constants (20 atoms): 8 s on 4 vCPUs (AMD EPYC).", "phonopy, phonon density of states from given force constants (20 atoms): 4 s on 4 vCPUs (AMD EPYC).", "phonopy, phonon dispersion from given force constants (20 atoms): 2 s on 4 vCPUs (AMD EPYC).", "Together these used 19 vCPU-hours."]}}